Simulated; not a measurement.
{"formula": "Ca2GeTe3", "space_group": "Immm", "property": "relaxed structure and formation energy", "method": {"name": "r²SCAN+rVV10", "program": "dft", "known_error": "On compounds with a large volume per atom in our tests, it missed measured formation enthalpies by 0.06 eV per atom and volumes by 1.7% on average. Its competing phases and elements may have used any of our builds. Put on one zero, their energies agreed within 0.13 meV per atom in nine of ten, but about one magnetic run in fifty ended in another state."}, "notes": ["A learned potential took the relaxation's first steps, and DFT finished it. No distortion of lower symmetry was looked for, except any that an order of spins or orbitals brings, so the crystal may be unstable against one.", "The values with spin–orbit coupling rest on a further run, with no atom moved. All the others leave it out.", "The hull is built from a list of measured and predicted phases of these elements, in the same method. Most of those were relaxed by a learned potential and then loosely by DFT, which in a few left the potential's cell as it was.", "A label such as Te1 counts that element's sites, in the structure's order.", "The formation energy is relative to fcc Ca, diamond Ge and trigonal Te.", "Our list of phases has no other structure of this formula, so none was compared.", "The gap in r²SCAN+rVV10 is typically 20 to 30% too narrow, by our tests."], "structure": {"cell": {"a": 4.404, "b": 6.221, "c": 13.285}, "sites": [["Ca", "4i", 0, 0, 0.3322], ["Ge", "2a", 0, 0, 0], ["Te", "2d", 0.5, 0, 0.5], ["Te", "4j", 0.5, 0, 0.1579]], "relaxed_in": "r²SCAN+rVV10", "before_relaxation": {"source": "a calculated one from the Alexandria database", "space_group": "Immm", "cell": {"a": 4.443, "b": 6.263, "c": 13.408}, "sites": [["Ca", "4i", 0, 0, 0.3323], ["Ge", "2a", 0, 0, 0], ["Te", "2d", 0.5, 0, 0.5], ["Te", "4j", 0.5, 0, 0.158]]}}, "values": {"formation_energy_eV_per_atom": -1.236, "energy_above_hull_meV_per_atom": 71, "cohesive_energy_eV_per_atom": 3.9, "band_gap_eV": 1.29, "gap_is_direct": true, "least_direct_gap_eV": 1.29, "density_g_per_cm3": 4.89, "volume_Å3_per_atom": 30.33, "magnetic_order": "none", "formation_energy_with_spin_orbit_eV_per_atom": -1.228, "band_gap_with_spin_orbit_eV": 1.26, "least_direct_gap_with_spin_orbit_eV": 1.27, "dimensions_of_bonding": 3, "is_polar": false, "nearest_neighbours_Å": {"Ge–Te": 3.04, "Ca–Te": 3.11}, "neighbours": {"Ca": "6 Te (2 at 3.11, 2 at 3.13 and 2 at 3.19 Å) [CaTe₆ octahedron]", "Ge": "6 Te (4 at 3.04 and 2 at 3.11 Å) [GeTe₆ octahedron]", "Te1": "2 Ge at 3.11 Å and 4 Ca at 3.13 Å", "Te2": "2 Ge at 3.04 Å and 4 Ca (2 at 3.11 and 2 at 3.19 Å)"}, "lowest_mixture_of_other_formulas": [{"formula": "CaTe", "space_group": "Fm-3m", "share_of_atoms": 0.667, "formation_energy_eV_per_atom": -1.927, "structure_is_from": "the Materials Project"}, {"formula": "GeTe", "space_group": "R-3m", "share_of_atoms": 0.333, "formation_energy_eV_per_atom": -0.069, "structure_is_from": "Alexandria"}], "energy_above_that_mixture_meV_per_atom": 71}, "notes_on_the_results": {"notes": ["Through its 6 Te, Ca shares edges with 7 Ca and 5 Ge, and corners with 4 Ca (Ca–Te–Ca 175 to 180°) and 2 Ge. Through its 6 Te, Ge shares edges with 10 Ca and 2 Ge, and corners with 4 Ca and 2 Ge (Ge–Te–Ge 180°).", "No moments survive from a start with parallel spins.", "The band gap is direct, at the zone-boundary point k = (0.5, 0.5, 0). The valence bands are as high at the zone-boundary point k = (0.5, 0.5, 0.5), to within 0.01 eV. Here k is in the reciprocal axes of the conventional cell."]}, "run_times": {"relaxation_and_ground_state": ["The learned potential PET-MAD, first guess at the structure, which DFT may not use (6 atoms): 20 s on 4 vCPUs (AMD EPYC).", "r²SCAN+rVV10 single point, 2 runs (6 atoms, 48 k-points): 6 s and 11 s (spin-polarised) on 4 vCPUs (AMD EPYC).", "r²SCAN+rVV10 relaxation (6 atoms, 48 k-points, 5 steps): 13 s on 4 vCPUs (AMD EPYC).", "r²SCAN+rVV10 relaxation (6 atoms, 192 k-points, 5 steps): 11 s on 16 vCPUs (AMD EPYC).", "r²SCAN+rVV10 single point with band energies, 2 runs (6 atoms, 48 k-points): 10 s (bands at 42 k-points) and 15 s (bands at 78 k-points) on 4 vCPUs (AMD EPYC).", "r²SCAN+rVV10+SOC single point with band energies (6 atoms, 48 k-points, bands at 9 k-points): 15 s on 4 vCPUs (AMD EPYC).", "Together these used 8.9 vCPU-minutes."]}}